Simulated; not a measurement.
{"formula": "SrSe2", "space_group": "Pnma", "property": "band gap", "method": {"name": "HSE06, without phonons or spin–orbit coupling, but for the values that name the coupling", "program": "dft", "known_error": "In our tests on 27 semiconductors to which it gave under 1 eV, HSE06 missed the measured gap by 0.2 eV on average."}, "notes": ["HSE06's band edges were sought on its k-mesh, at points where the ground state's bands lie at or near their edges, and where its own levels pointed to a narrower gap. So a place that symmetry doesn't fix is usually taken from those bands, and is only rough.", "Coordinates of k are in the reciprocal axes of the conventional cell."], "values": {"band_gap_eV": 0.93, "gap_type": "indirect", "valence_top_at": "near k = (0, 0.14, 0)", "conduction_bottom_at": "near k = (0.33, 0, 0)", "least_direct_gap_eV": 1.14, "least_direct_gap_at": "near k = (0.33, 0, 0)", "band_gap_with_spin_orbit_eV": 0.92}, "structure": {"cell": {"a": 7.413, "b": 4.055, "c": 10.375}, "sites": [["Sr", "4c", 0.1822, 0.25, 0.1502], ["Se", "4c", 0.0976, 0.25, 0.4577], ["Se", "4c", 0.1364, 0.25, 0.8432]], "relaxed_in": "r²SCAN+rVV10", "starting_structure": "a calculated one from the Alexandria database"}, "ground_state": {"method": "r²SCAN+rVV10", "program": "dft", "energy_above_hull_meV_per_atom": 73, "band_gap_eV": 0.67, "magnetic_order": "none"}, "notes_on_the_results": {"notes": ["The gap with spin–orbit coupling is HSE06's, less the 0.01 eV that the coupling takes from the gap in r²SCAN on this structure.", "The remaining notes are on the crystal's structure and ground state.", "Another structure of this formula, one built by analogy in space group I4/mcm, lies 67 meV per atom below the crystal."]}, "run_times": {"this_property": ["HSE06 single point with band energies (12 atoms, 72 k-points, bands at 5 k-points): 72 s on 16 vCPUs (Intel Xeon).", "r²SCAN single point, 2 runs (12 atoms): 11 s (126 k-points) and 16 s (36 k-points) on 4 vCPUs.", "r²SCAN single point with band energies (12 atoms, 72 k-points, bands at 104 k-points): 14 s on 16 vCPUs (AMD EPYC).", "r²SCAN single point with band energies, 2 runs (12 atoms, 72 k-points): 13 s (bands at 27 k-points) and 21 s (bands at 7 k-points) on 4 vCPUs.", "r²SCAN+SOC single point with band energies (12 atoms, 48 k-points, with a search for the band edges over many further k-points): 17 s on 16 vCPUs (AMD EPYC).", "Together these used 32 vCPU-minutes.", "Of these, the runs added for a study of the band edges with spin–orbit coupling (methods run: r²SCAN, r²SCAN+SOC) used 12 vCPU-minutes.", "A calculation may also rest on runs that weren't added for it."]}}